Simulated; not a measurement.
{"formula": "BaAu2Al4", "space_group": "Pnma", "property": "electric field gradients and quadrupole couplings", "method": {"name": "r²SCAN", "program": "dft", "known_error": "These runs use's own PAW data, which differ from the ground state's."}, "notes": ["The gradients are for atoms at rest. Vzz is the tensor's principal value of largest size. A coupling is the size of eQVzz/h, for the isotope's tabulated quadrupole moment Q (Stone, IAEA, INDC(NDS)-0833, 2021). A site's number counts its element's sites in the structure's order.", "Spin–orbit coupling is left out, which can move the gradients at and beside Au. In our tests it moved some heavy elements' by next to nothing, and Bi's in Bi₂Se₃ by over half."], "caution": "Some of these results are doubtful; see the notes after them.", "structure": {"cell": {"a": 17.766, "b": 4.32, "c": 7.627}, "sites": [["Ba", "4c", 0.112, 0.25, 0.0069], ["Au", "4c", 0.2359, 0.25, 0.5332], ["Au", "4c", 0.4608, 0.25, 0.8316], ["Al", "4c", 0.0953, 0.25, 0.492], ["Al", "4c", 0.2997, 0.25, 0.2172], ["Al", "4c", 0.3075, 0.25, 0.8392], ["Al", "4c", 0.4567, 0.25, 0.1956]], "relaxed_in": "r²SCAN", "starting_structure": "a calculated one from the Alexandria database"}, "values": {"sites": {"Ba": {"Vzz_1e21_V_per_m2": 2.01, "asymmetry": 0.38, "isotope": "137Ba", "quadrupole_coupling_size_MHz": 11.5, "highest_NQR_line_MHz": 5.87}, "Au1": {"Vzz_1e21_V_per_m2": 2.12, "asymmetry": 0.85, "Vzz_axis": "towards a neighbouring Al", "isotope": "197Au", "quadrupole_coupling_size_MHz": 28.0, "highest_NQR_line_MHz": 15.6}, "Au2": {"Vzz_1e21_V_per_m2": 16.6, "asymmetry": 0.52, "Vzz_axis": "at 83° to its shortest bond (to Al)", "isotope": "197Au", "quadrupole_coupling_size_MHz": 219, "highest_NQR_line_MHz": 114}, "Al1": {"Vzz_1e21_V_per_m2": -1.64, "asymmetry": 0.77, "isotope": "27Al", "quadrupole_coupling_size_MHz": 5.82, "highest_NQR_line_MHz": 1.6}, "Al2": {"Vzz_1e21_V_per_m2": -0.99, "asymmetry": 0.45, "isotope": "27Al", "quadrupole_coupling_size_MHz": 3.51, "highest_NQR_line_MHz": 1.02}, "Al3": {"Vzz_1e21_V_per_m2": -0.99, "asymmetry": 0.02, "isotope": "27Al", "quadrupole_coupling_size_MHz": 3.52, "highest_NQR_line_MHz": 1.06}, "Al4": {"Vzz_1e21_V_per_m2": 1.88, "asymmetry": 0.32, "isotope": "27Al", "quadrupole_coupling_size_MHz": 6.67, "highest_NQR_line_MHz": 1.96}}}, "ground_state": {"method": "r²SCAN", "program": "dft", "energy_above_hull_meV_per_atom": 0, "magnetic_order": "none"}, "notes_on_the_results": {"notes": ["By Löwdin's projections in the DFT code, Au1's d orbitals hold 9.51 electrons, and dxy + dx²−y² − (dxz + dyz)/2 − dz² is −0.01, with z along the axis of Vzz; Au2's d orbitals hold 9.53 electrons, and dxy + dx²−y² − (dxz + dyz)/2 − dz² is −0.06, with z along the axis of Vzz. These counts move charge from anions to cations, so they compare only between sites with like neighbours, and to about 0.03 electron. A positive imbalance makes Vzz more positive, but uneven p orbitals, which aren't counted, often outweigh it.", "The gradient at Au1 and Au2 is less sure than the known error says. Those of linear gold(I) were 11 to 38% too small, and those of square-planar gold(III) up to 1.9 mm/s off, most of all where the measured one is near zero.", "At Ba, Al1, Al2, Al3 and Al4, a coarser mesh of k-points may change the gradient by up to a quarter, or by 0.04 × 10²¹ V/m² where it is small.", "Where the asymmetry is near 1, Vzz's sign and axis say little."]}, "run_times": {"this_property": ["r²SCAN single point with electric field gradients (28 atoms, 180 k-points): 3.5 min on 4 vCPUs (Intel Xeon).", "r²SCAN single point with electric field gradients on a coarser k-mesh as a check (28 atoms, 100 k-points): 33 s on 4 vCPUs (Intel Xeon).", "r²SCAN single point (28 atoms, 160 k-points): 45 s on 16 vCPUs (Intel Xeon).", "Together these used 28 vCPU-minutes."]}}